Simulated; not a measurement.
{"formula": "BaInGe", "space_group": "P3m1", "property": "orbital make-up of the electronic states", "method": {"name": "r²SCAN, with Löwdin's projections of the states", "program": "our DFT code", "known_error": "In our tests on 61 crystals, our DFT code and VASP agreed within 0.05 eV on a centre and 1 point on a share nine times in ten, but another choice of orbitals often changes a share by 10 to 60% of itself, and typically moves a centre by 0.1 eV, or by 0.3 for an early metal's d and 0.7 for a metal's p."}, "notes": ["Our DFT code projects the states on free atoms' orbitals, made orthogonal by Löwdin's method, and our own script averages over energy, so counts and shares are approximate.", "A shell's centre is the mean energy of the middle 80% of its filled states, over all its element's atoms, and its marks are the means around their 10% and 90% points. Its count includes its share of the bonds, so a formally empty shell has one too.", "Energies are from the Fermi level, and states are counted down to −17 eV. A shell may have gaps between its marks, so its centre is a mean and needn't be a level. Weight in a distant band can pull a mark far out, and the centre too.", "Densities of states are of both spins, and are converged to about 5%, except beside narrow peaks and in dips. Those at the Fermi level are averaged over about 0.1 eV, so beside a steep edge they take in its tail.", "The rest of the states lies in shells that aren't named, such as most elements' outer s, or in no orbital, as between the atoms. Most metals' empty p shells aren't projected on, so their neighbours' counts and shares take in part of that weight.", "The empty d shell of Ba is projected on for the shares, and not for the counts.", "The d shell of Ba is wide enough to take in part of the neighbours' states, so its weight at the Fermi level can be too high.", "These states are calculated without spin–orbit coupling, which would split Ba 5p and In 5p."], "caution": "The crystal's structure or ground state is in some doubt; see the notes after the results.", "values": {"filled_shells": {"Ba 5p": {"electrons_per_atom": 6.0, "centre_eV": -13.94, "lower_mark_eV": -14.1, "upper_mark_eV": -13.6}, "In 5s": {"electrons_per_atom": 1.2, "centre_eV": -5.82, "lower_mark_eV": -9.3, "upper_mark_eV": -2.8}, "In 5p": {"electrons_per_atom": 2.4, "centre_eV": -2.71, "lower_mark_eV": -9.5, "upper_mark_eV": -0.4}, "Ge 4s": {"electrons_per_atom": 1.4, "centre_eV": -8.47, "lower_mark_eV": -9.8, "upper_mark_eV": -4.4}, "Ge 4p": {"electrons_per_atom": 3.3, "centre_eV": -2.41, "lower_mark_eV": -6.0, "upper_mark_eV": -1.0}}, "states_at_the_fermi_level_per_eV_per_atom": 0.41, "mean_states_per_eV_per_atom_in_ranges_from_the_fermi_level": {"−1.5 to 0 eV": 0.41, "−0.3 to 0 eV": 0.4, "0 to 0.3 eV": 0.48, "0 to 1.5 eV": 0.43}, "shares_at_the_fermi_level_percent": {"Ba 5d": 45, "In 5p": 24, "Ge 4p": 21, "In 5s": 4, "Ge 4s": 2, "the rest": 5}, "states_at_the_fermi_level_per_eV_per_atom_of_its_element": {"Ba 5d": 0.55, "In 5s": 0.043, "In 5p": 0.29, "Ge 4s": 0.019, "Ge 4p": 0.26}}, "structure": {"cell": {"a": 4.583, "c": 5.236}, "sites": [["Ba", "1a", 0, 0, 0], ["In", "1b", "1/3", "2/3", 0.4586], ["Ge", "1c", "2/3", "1/3", 0.578]], "relaxed_in": "r²SCAN", "starting_structure": "a calculated one from the Materials Project"}, "ground_state": {"method": "r²SCAN", "program": "our DFT code", "energy_above_hull_meV_per_atom": 31, "magnetic_order": "none"}, "notes_on_the_results": {"notes": ["Within 1.5 eV of the Fermi level the density of states, per eV and atom and averaged over about 0.1 eV, is highest (1.23) at the lower end of that range. Within 1.5 eV of the Fermi level it is lowest (0.20) at −1.00 eV.", "The remaining notes are on the crystal's structure and ground state.", "Another structure of this formula, one built by analogy with a form of BaGaGe, in space group P6_3/mmc, lies 12 meV per atom below the crystal."]}, "run_times": {"this_property": ["Our DFT code, r²SCAN single point with density of states, 2 runs (3 atoms, 567 k-points, 3,757-point k-mesh for the density of states): 30 to 33 s each on 4 vCPUs (AMD EPYC).", "Of these, the runs added for the analysis of the shells (methods run: r²SCAN) used 2.0 vCPU-minutes.", "Of these, the runs added for the analysis of the Fermi level (methods run: r²SCAN) used 2.2 vCPU-minutes.", "A calculation may also rest on runs that weren't added for it."]}}